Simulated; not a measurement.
{"property": "binding of a point defect to a dislocation", "host": "AlP", "host_structure": "zinc-blende", "dislocation": "30° Shockley partial", "burgers_vector": "1/6⟨112⟩, 2.24 Å long", "line": "⟨110⟩", "glide_plane": "{111}", "core": "P core", "form": "glide set, with its core atoms paired along the line", "defect": "Mg in place of Al", "series": ["Substitutes for Al, and its vacancy, at the 30° Shockley partial (P core) in AlP, by defect", "Mg in place of Al at the dislocations of AlP, by dislocation"], "definition": "The defect's energy in the perfect crystal less that at its best place found at the core, each over the same cell without it, so that a positive value means attraction. The defect is defined by the atoms added and removed, and may take any shape. The main value has the Fermi level at the middle of each method's own gap, and on each side the charge that HSE06 makes stable there, among those found. The cores' own bands keep their filling.", "cell": "A periodic cell of 576 atoms, 15.5 Å long along the line, has two straight dislocations of opposite sign, joined by a ribbon of intrinsic stacking fault. Each lies 19 Å from the nearest other, and the cell was strained to cancel its mean stress, except along the line. The two cores are chemically unlike, and can carry opposite charges, which shifts each one's electrostatic potential. One dislocation takes the defect.", "method": "Plane-wave PAW DFT in our DFT code, at 0 K, with no vibrations or spin–orbit coupling. Every run has a cutoff of 330 eV (the middle of its fade, and below the program's default for many elements) and Gaussian smearing of 0.01 eV. r²SCAN relaxed the structures, at its own lattice. The values in HSE06 and a dielectric-dependent r²SCAN hybrid (13.6% exact exchange, which is 1/ε∞ in r²SCAN) are single points on those. Each supercell's energy follows our DFT code's search for lower electronic states, magnetic ones included. The reference is a perfect supercell of 576 atoms with the same length along the line. Forces are under 0.02 eV/Å, at the k-point (¼, ¼, ¼). Charged cells have Kumagai and Oba's correction, with r²SCAN's static permittivity (a mean of 9.5), and the two cells are aligned by the potential at the atoms farthest from the cores. A charge counts only where our own test finds its carriers bound to the defect, and not spread through the cell or along a core. A carrier that only a hybrid's own relaxation would trap is missed.", "search": "At the core the learned potential PET-MAD made 67 relaxations, from unlike sites and from random leaps. At each charge of the main search another learned potential relaxed 47 starts. DFT relaxed 23 structures: the lowest of those and some sites picked for their strain or bonding, and at other charges its own lowest and some with a bond opened. The perfect crystal was searched likewise, with 3 in DFT.", "known_errors": "This kind of calculation missed its small check against measurements. In Si, r²SCAN binds neutral O 44% and neutral B 90% more strongly than measured, and neutral Au 53% more weakly, though measurements average over sites. A weaker check of sites, mostly against images of nitride alloys, passed with 9 of 10: in eight cases in GaN, AlN and diamond (four from one experiment) r²SCAN puts the solute on the observed side of the core, as its size alone would, and in GaN it picks the dislocation that gathers more Al, but not the one that gathers more Mg. Binding energies in other hosts, and the charge levels, are unchecked. In 15 repeats, a cell with 1.8 times the atoms changed r²SCAN's binding by 0.025 eV (3%) on average, and by up to 0.08 eV (20%) for a charged dopant in GaAs. In 5, a longer line changed it by 0.016 eV (1%) on average. In 29 random cases, two searches from different seeds, one twice as wide and neither with exchanges of atoms, gave main values within 0.05 eV in 25. For a vacancy and an interstitial in SiC they differed by 0.6 and 0.7 eV (19 and 66%). In 6 cases the energy at some charge differed by over 0.1 eV, so the other charges and the levels are less sure. On 67 bindings in 14 semiconductors, r²SCAN in VASP differed by 0.024 eV (2%) on average, and at most by 0.18 eV (43%), for Cu in InP. That leaves out five in which VASP ended in another spin state, and those in which it gave no value. In 58 tests of r²SCAN, PBEsol and RPBE on small cells, these settings gave forces within 0.5% of those at 600 eV with the default cores.", "doubts": ["A charged defect's binding here includes the electrostatic potential of a charged line, which depends on the distance to the other core, and in a real crystal on its screening.", "Some of these results are doubtful; see the notes after them."], "charge": {"at_the_core": -1, "in_the_perfect_crystal": -1}, "binding_energy_eV": {"r²SCAN": 0.64, "HSE06": 0.65, "dielectric-dependent r²SCAN hybrid": 0.66}, "agreement": "All find attraction. They span 0.02 eV, or 3% of their mean size.", "by_charge": {"+1": {"r²SCAN at the core": "changes the other dislocation's bonds, probably by passing carriers to it", "r²SCAN in the perfect crystal": "leaves holes in a band"}, "0": {"r²SCAN at the core": "changes the other dislocation's bonds, probably by passing carriers to it", "r²SCAN in the perfect crystal": "4 P at 2.48–2.51 Å, 1.0 μB"}, "−1": {"r²SCAN at the core": "4 P at 2.49–2.57 Å, 0.0 μB", "r²SCAN in the perfect crystal": "4 P at 2.48 Å, 0.0 μB", "binding_eV": {"r²SCAN": 0.64, "HSE06": 0.65}}, "−2": {"r²SCAN at the core": "4 P at 2.50–2.58 Å, 1.0 μB, but not stable while the clean core is neutral, so the core itself may hold these carriers", "r²SCAN in the perfect crystal": "not calculated"}, "−3": {"r²SCAN at the core": "4 P at 2.51–2.62 Å, 0.0 μB, but not stable while the clean core is neutral, so the core itself may hold these carriers", "r²SCAN in the perfect crystal": "not calculated"}}, "charge_levels": {"about": "Transitions between the charges that count, in eV above the perfect crystal's valence edge, so with no shallow, hydrogen-like ones. HSE06 has only the charges that r²SCAN makes stable in or near its gap, at the core or in the crystal. The core's are given only within the window in which the clean core stays neutral, as judged by the clean array's bands and by opening a bond to trap two carriers.", "r²SCAN": {"crystal's_gap": 1.92, "in_the_perfect_crystal": {"0/−1": 0.12}, "window": [1.04, 1.38], "at_the_core": "none found", "binding_eV_with_the_Fermi_level_at_the_window's_ends": [0.64, 0.64]}, "HSE06": {"crystal's_gap": 2.28, "in_the_perfect_crystal": {"0/−1": 0.15}, "window": [1.08, 1.72], "at_the_core": "none found", "binding_eV_with_the_Fermi_level_at_the_window's_ends": [0.65, 0.65]}}, "by_place": {"about": "r²SCAN's binding at each unlike place that it relaxed, with the charge −1 there and in the perfect crystal. It leaves out 2 where the defect didn't hold that charge or the other dislocation changed, which may be lower.", "columns": ["x from the core's middle (Å)", "y", "the clean site's volume (% over the crystal's)", "nearest atoms", "binding (eV)"], "rows": [[1.8, 0.2, 8.7, "4 P at 2.49–2.57 Å", 0.64], [-2.2, 0.3, 8.1, "4 P at 2.50–2.56 Å", 0.62], [0.4, 3.3, 4.9, "4 P at 2.48–2.56 Å", 0.54], [2.0, 0.3, -0.5, "4 P at 2.47–2.49 Å", 0.24], [-8.6, 9.8, 0.1, "4 P at 2.48–2.49 Å", -0.01, "between the dislocations"], [0.9, -6.3, -2.7, "4 P at 2.44–2.47 Å", -0.09]]}, "structures_in_r²SCAN": {"about": "Of the main states. Atoms are given in Å from the guest, with z along the line, and at the core y normal to {111}. The crystal's nearest neighbours are 2.37 Å apart. A Löwdin charge depends on its basis, and suits only a comparison of the two places.", "clean_core": {"period_ang": 7.75, "in_7.75_ang_of_line": {"rings_of_3_4_5_or_7_atoms": {"5": 3}, "atoms_without_their_four_usual_neighbours": {"P bonded to 3 Al and 1 P": 2}}, "shortest_and_longest_bonds_ang": {"Al–P": [2.32, 2.46], "P–P": [2.28, 2.28]}, "least_and_greatest_bond_angle_deg": [90, 125]}, "at_the_core": {"ang_from_the_core's_middle": 1.8, "side": "level with its middle", "clean_site's_Voronoi_volume_percent_over_the_crystal's": 8.7, "clean_site's_neighbours": {"P": 4}, "electron's_potential_energy_at_the_clean_site_over_the_far_atoms'_eV": -0.55, "nearest_atoms": "4 P at 2.49–2.57 Å", "ang_off_its_site": 0.04, "host_atoms_that_moved_over_0.3_bonds": 0, "Lowdin_charge_e": 1.45, "moment_added_to_the_cell_muB": 0.0, "charge_correction_eV": 0.08, "atoms": ["Mg 0.00 0.00 0.00", "P 1.34 -0.90 1.90", "P -0.25 2.41 -0.61", "P 1.14 -0.80 -2.09", "P -2.07 -0.99 1.16", "Al -1.40 3.11 1.28", "Al 0.15 -0.03 3.68", "Al 2.00 3.15 -0.47", "Al -2.02 -3.25 0.42", "Al 3.45 -0.01 1.75", "Al 1.30 -3.13 -1.90", "Al 3.34 0.00 -2.14", "P -0.19 2.31 3.28", "Al 1.36 -3.22 2.02", "P -1.98 -1.00 3.41", "Al 0.19 0.00 -4.08", "Al -4.11 0.02 0.73", "P 3.20 2.36 1.50"]}, "in_the_perfect_crystal": {"nearest_atoms": "4 P at 2.48 Å", "ang_off_its_site": 0.0, "host_atoms_that_moved_over_0.3_bonds": 0, "Lowdin_charge_e": 1.45, "moment_added_to_the_cell_muB": 0.0, "charge_correction_eV": 0.08, "atoms": ["Mg 0.00 0.00 0.00", "P 1.18 -0.83 -2.02", "P 1.17 -0.83 2.02", "P -2.34 -0.83 0.00", "P 0.00 2.48 0.00", "Al 0.02 -0.02 -3.88", "Al 0.02 -0.02 3.88", "Al -3.37 -0.02 -1.92", "Al -3.37 -0.02 1.93", "Al -1.11 3.19 -1.92", "Al -1.11 3.19 1.93", "Al -2.26 -3.16 0.00", "Al 2.22 3.18 0.00", "Al 3.36 -0.02 1.96", "Al 3.36 -0.02 -1.96", "Al 1.14 -3.16 -1.96", "Al 1.13 -3.16 1.96"]}}, "notes_on_the_results": {"doubts": ["In r²SCAN the clean cell would itself take up charge at that Fermi level, so the neutral line isn't the true reference there."]}, "run_times": ["r²SCAN relaxation of the host alone in the dipole's cell, with a search for lower electronic states, in our DFT code (576 atoms): 26 s on one H100.", "a search of a defect's sites and shapes, with the learned potential PET-MAD, 2 runs (576 atoms): 301 to 333 s each on 16 vCPUs (AMD EPYC).", "r²SCAN relaxation of the defect in the dipole's cell, with a search for lower electronic states, in our DFT code, 23 runs (576 atoms): 26 to 134 s each on one H100.", "relaxations with a learned potential, and not DFT, 8 runs (576 atoms): 2 to 9 s each on one shared H100.", "r²SCAN relaxation of the host after the guest has left, in the dipole's cell, with a search for lower electronic states, in our DFT code (576 atoms): 38 s on one H100.", "HSE06 single point of the defect in the dipole's cell, with a search for lower electronic states, in our DFT code, 3 runs (576 atoms): 49 to 52 s each on one H100.", "HSE06 single point of the host alone in the dipole's cell, with a search for lower electronic states, in our DFT code (576 atoms): 45 s on one H100.", "r²SCAN relaxation of carriers that the clean core traps, in the dipole's cell, with a search for lower electronic states, in our DFT code, 2 runs (576 atoms): 28 to 35 s each on one H100.", "HSE06 single point of carriers that the clean core traps, in the dipole's cell, with a search for lower electronic states, in our DFT code (576 atoms): 48 s on one H100.", "dielectric-dependent r²SCAN hybrid single point of the defect in the dipole's cell, with a search for lower electronic states, in our DFT code (576 atoms): 67 s on one H100.", "dielectric-dependent r²SCAN hybrid single point of the host alone in the dipole's cell, with a search for lower electronic states, in our DFT code (576 atoms): 65 s on one H100.", "r²SCAN relaxation of the host alone in the perfect supercell, with a search for lower electronic states, in our DFT code (576 atoms): 24 s on one H100.", "r²SCAN relaxation of the defect in the perfect supercell, with a search for lower electronic states, in our DFT code, 3 runs (576 atoms): 28 to 70 s each on one H100.", "HSE06 single point of the defect in the perfect supercell, with a search for lower electronic states, in our DFT code, 2 runs (576 atoms): 49 to 63 s each on one H100.", "HSE06 single point of the host alone in the perfect supercell, with a search for lower electronic states, in our DFT code (576 atoms): 44 s on one H100.", "dielectric-dependent r²SCAN hybrid single point of the defect in the perfect supercell, with a search for lower electronic states, in our DFT code (576 atoms): 66 s on one H100.", "dielectric-dependent r²SCAN hybrid single point of the host alone in the perfect supercell, with a search for lower electronic states, in our DFT code (576 atoms): 68 s on one H100."]}